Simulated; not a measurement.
{"step": "Al(CH3)2I* → Al(CH3)I* + CH3*", "face": "D0₂₃-ZrAl₃(110)", "about": "Part of a network of reactions for the thermal atomic layer deposition of ZrAl3 on itself. The slab was cut from the crystal at rev-vdW-DF2's lattice (a = 4.007, c = 17.296 Å), and is 8.6 Å thick, with its lowest 57% of atoms held and Al outermost. In rev-vdW-DF2 it had the lowest surface energy of 26 endings of 5 low-index faces that aren't polar, each in its smallest cell, at chemical potentials midway between those of the film's equilibria with its two neighbouring solids. In rev-vdW-DF2's tests of this slab with Cl, CO and an adatom, a finer k-mesh than the energies' moved an energy of adsorption by up to 0.03 eV (1.9%), a wider cell (where the site was the same) by 0.01 eV (0.7%), and more held layers by 0.05 eV (3.6%), where the percentages are of those energies' mean size. The film is taken to be this form of the crystal, though it may grow in another, or be amorphous.", "method": "Plane-wave PAW DFT in our DFT code. rev-vdW-DF2 made the structures and vibrations, from starts that learned potentials proposed, and r²SCAN+rVV10, optB88-vdW and RPBE are single points on those structures. optB88-vdW is close kin to rev-vdW-DF2, so their agreement shows little, and RPBE has no dispersion, so it binds large fragments too weakly. A star marks what is adsorbed. Each fragment is alone in its cell on a clean face, where a film that grows is crowded and rough. Energies are electronic, with no zero-point energy unless they say so. The slab is Al66Zr18, with its lowest 48 atoms held, in a cell of 1.47 nm² by 25 Å, with a dipole correction. Its k-mesh is 2×2 shifted for structures and 3×3 shifted for energies, which are extrapolated from a Gaussian smearing of 0.2 eV. Each energy had a search for lower electronic states. rev-vdW-DF2's also tested for a magnet, and the other methods have spin only where it found one. Wavenumbers are with the slab held still, so by the reduced mass the stretch of a bond to one of its atoms is too low, by up to about half where that atom is much the lighter. Reactants and products are each at their lowest found, and apart, from runs that aren't among those timed here. Free molecules and solids were relaxed in rev-vdW-DF2 too, in cells and meshes of their own, and each method has one cutoff for them and the slab. Atoms count as bonded within 1.22 times the sum of their covalent radii plus 0.1 Å, and hollows of different stacking aren't told apart.", "search": "The learned potential PET-MAD began 18 scans and 40 guesses with the bonds half made, and refined the lowest, which it also tried at 24 other places. Another learned potential climbed from 32 copies of the lowest tops. DFT tried 3 of the lowest paths, and a lower one may exist. Moves between sites and conformers are taken to be faster than the step. One calculator jumped between all these structures, which is the likely cause of any warning on its trajectory's energy.", "known_errors": ["Against 15 barriers of small molecules on Ru, Rh, Ir and NiAl, derived from measurements (three are those of functionals that match molecular beams, one of them RPBE), the mean absolute error was 0.41 eV (46% of the mean size) in rev-vdW-DF2, 0.50 (55%) in r²SCAN+rVV10, 0.35 (39%) in optB88-vdW and 0.16 (18%) in RPBE. On average rev-vdW-DF2 put the 7 from the gas 0.56 eV (77%) too low, the 5 splittings on the surface 0.29 eV (31%) too low and the 3 recombinations 0.28 eV (22%) too high. In rev-vdW-DF2, 29 differences between them of over 0.2 eV (0.87 on average) were 58% off, and 86% had the right sign. So rev-vdW-DF2 missed our pass mark (0.2 eV and 25%, with differences under 50% off and 85% right in sign). RPBE met it. Trends between faces are barely tested. No measured case had a halogen, a precursor or a large ligand, or was on Mo or a silicide.", "In all 26 whole reactions that were checked against tabulated enthalpies (of metal halides, carbonyls and RuO₄), all four methods put the way from the gaseous precursor to the film too far uphill, by a mean 1.6 to 1.9 eV a molecule (47% to 57% of the mean size). Their spread doesn't show this error, and how it's shared among the steps is unknown.", "A random 162 steps were searched again on PET-MAD alone, about three times as hard and from another seed. In rev-vdW-DF2 its top was over 0.1 eV lower (about 14% of a typical barrier) in 24, and that much higher in 11. Only 10 of the lower ones were converged saddles that lead to the products, and those were at most 0.5 eV lower.", "As a test of the program alone, VASP made r²SCAN+rVV10 single points on the same structures for 1099 steps of smaller fragments without spin. Its barriers differed from our DFT code's by a mean 0.004 eV (0.6% of their mean size), and by at most 0.03."], "outcome": "On the lowest proposed path DFT found no saddle, and its start relaxed straight to the products. The top is no stationary point: DFT relaxed it with its reacting coordinates held where PET-MAD's path was highest, and with springs on any other bond within the adsorbate that was about to part.", "reaction_energy_eV": {"rev-vdW-DF2": -0.15, "r²SCAN+rVV10": -0.07, "optB88-vdW": -0.17, "RPBE": -0.3, "range": "0.23 eV, 133% of their mean size (0.10 eV without RPBE)", "signs": "agree"}, "in_rev-vdW-DF2": {"apart": {"Al(CH3)2I*": "Al to 3 Al and 1 Zr; C to 1 Al; I to 1 Al", "Al(CH3)I*": "Al to 4 Al and 1 Zr; I to 1 Al", "CH3*": "C to 1 Al"}, "along_the_path": {"top": {"eV_against_the_top_on_the_structures_mesh": 0.0, "parting_Al1–C6_Å": 2.49, "bonded": "Al to 3 Al and 1 Zr; C to 1 Al; I to 1 Al"}, "after": {"eV_against_the_top_on_the_structures_mesh": -0.13, "parting_Al1–C6_Å": 3.4, "bonded": "Al to 4 Al and 1 Zr; C to 1 Al; I to 1 Al"}}, "at_the_top": {"bonds_to_the_slab_Å": {"Al1–Al(s)": [2.72, 2.96, 3.13], "Al1–Zr(s)": [2.88], "C6–Al(s)": [2.08], "I10–Al(s)": [2.78]}, "own_bonds_Å": {"Al1–C2": 1.98, "Al1–C6": 2.49, "Al1–I10": 2.8}, "bader_charge_e": -1.09, "bader_charges_e": {"Al1": 1.15, "C2": -0.7, "C6": -0.83, "I10": -0.73}, "work_function_eV": {"clean": 4.21, "with_it": 4.3}, "d_band_centre_of_the_bonded_atoms_when_clean_eV": 1.24, "largest_move_of_a_slab_atom_Å": 0.21, "wavenumbers_cm-1": "57i 23 40 74 83 90 116 143 158 174 216 235 404 532 588 630 645 658 1172 1186 1383 1391 1393 1404 2910 2913 2961 2983 3002 3012", "structure_Å": "Al1 0.00 0.00 1.41; C2 0.83 1.08 2.85; H3 1.92 1.13 2.70; H4 0.45 2.12 2.87; H5 0.64 0.64 3.84; C6 -2.34 0.15 2.25; H7 -1.65 0.63 2.97; H8 -3.30 0.67 2.45; H9 -2.47 -0.90 2.55; I10 0.36 -2.52 2.57; Zr(s) 0.06 0.01 -1.47; Al(s) -0.45 2.53 -0.07; Al(s) -2.39 0.46 0.20; Al(s) 0.63 -2.62 -0.19"}}, "notes": ["Another path has a saddle in rev-vdW-DF2, at +0.15 eV from this top.", "No barrier was sought between the gas and its adsorbed state.", "In rev-vdW-DF2, r²SCAN+rVV10, optB88-vdW, RPBE the top lies below the reactants or the products, so the barrier is at least the rise to the higher of those."], "run_times": ["a search for a fragment's poses with the learned potential PET-MAD (94 atoms): 544 s on 16 vCPUs (AMD EPYC).", "a search for a step's saddles with the learned potential PET-MAD (94 atoms): 943 s on 16 vCPUs (Intel Xeon).", "rev-vdW-DF2 search for a saddle and its ends in our DFT code, with the learned potential PET-MAD choosing the steps, 2 runs (94 atoms): 381 to 522 s each on 16 vCPUs (AMD EPYC).", "rev-vdW-DF2 relaxation of a slab in our DFT code (84 atoms): 34 s on 16 vCPUs (Intel Xeon).", "rev-vdW-DF2 single point on a slab in our DFT code, with a search for lower electronic states, 3 runs (84 to 94 atoms): 63 to 272 s each on 16 vCPUs (AMD EPYC, Intel Xeon).", "r²SCAN+rVV10 single point on a slab in our DFT code, with a search for lower electronic states, 2 runs (84 to 94 atoms): 99 to 124 s each on 16 vCPUs (AMD EPYC).", "optB88-vdW single point on a slab in our DFT code, with a search for lower electronic states, 2 runs (84 to 94 atoms): 37 to 56 s each on 16 vCPUs (AMD EPYC).", "RPBE single point on a slab in our DFT code, with a search for lower electronic states, 2 runs (84 to 94 atoms): 31 to 37 s each on 16 vCPUs (AMD EPYC).", "searches for saddles and their ends with a learned potential, and not DFT (94 atoms): 27 s on one shared H100.", "rev-vdW-DF2 force constants of an adsorbate by finite differences in our DFT code, 2 runs (94 atoms): 357 to 362 s each on 16 vCPUs (AMD EPYC)."]}